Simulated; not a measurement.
{"formula": "Sc4SnSbN", "space_group": "Cmcm", "property": "orbital make-up of the electronic states", "method": {"name": "r²SCAN, with Löwdin's projections of the states", "program": "our DFT code", "known_error": "In our tests on 61 crystals, our DFT code and VASP agreed within 0.05 eV on a centre and 1 point on a share nine times in ten, but another choice of orbitals often changes a share by 10 to 60% of itself, and typically moves a centre by 0.1 eV, or by 0.3 for an early metal's d and 0.7 for a metal's p."}, "notes": ["Our DFT code projects the states on free atoms' orbitals, made orthogonal by Löwdin's method, and our own script averages over energy, so counts and shares are approximate.", "A shell's centre is the mean energy of the middle 80% of its filled states, over all its element's atoms, and its marks are the means around their 10% and 90% points. Its count includes its share of the bonds, so a formally empty shell has one too.", "What a shell has below the lowest energy that is counted, as in the 2s bands of N, O and F, is left out, so its count can be short.", "Energies are from the Fermi level, and states are counted down to −12 eV, or −17 for Sn 5s and Sb 5s. A shell may have gaps between its marks, so its centre is a mean and needn't be a level. Weight in a distant band can pull a mark far out, and the centre too.", "Densities of states are of both spins, and are converged to about 5%, except beside narrow peaks and in dips. Those at the Fermi level are averaged over about 0.1 eV, so beside a steep edge they take in its tail.", "The rest of the states lies in shells that aren't named, such as most elements' outer s, or in no orbital, as between the atoms. Most metals' empty p shells aren't projected on, so their neighbours' counts and shares take in part of that weight.", "The d shell of Sc is wide enough to take in part of the neighbours' states, so its weight in the filled states and at the Fermi level can be too high.", "These states are calculated without spin–orbit coupling, which would split Sb 5p and Sn 5p."], "caution": "The crystal's structure or ground state is in some doubt; see the notes after the results.", "structure": {"cell": {"a": 6.152, "b": 15, "c": 6.153}, "sites": [["Sc", "4c", 0, 0.0939, 0.25], ["Sc", "4c", 0, 0.4065, 0.25], ["Sc", "8d", 0.25, 0.25, 0], ["Sn", "4c", 0, 0.6048, 0.25], ["Sb", "4c", 0, 0.8946, 0.25], ["N", "4c", 0, 0.2498, 0.25]], "relaxed_in": "r²SCAN", "starting_structure": "a calculated one from the Alexandria database"}, "values": {"filled_shells": {"Sc 3d": {"electrons_per_atom": 1.8, "centre_eV": -2.49, "lower_mark_eV": -5.9, "upper_mark_eV": -0.2}, "Sn 5s": {"electrons_per_atom": 1.4, "centre_eV": -7.97, "lower_mark_eV": -8.3, "upper_mark_eV": -5.9}, "Sn 5p": {"electrons_per_atom": 3.4, "centre_eV": -2.39, "lower_mark_eV": -4.3, "upper_mark_eV": -1.5}, "Sb 5s": {"electrons_per_atom": 1.6, "centre_eV": -10.33, "lower_mark_eV": -10.6, "upper_mark_eV": -8.7}, "Sb 5p": {"electrons_per_atom": 4.0, "centre_eV": -3.45, "lower_mark_eV": -4.9, "upper_mark_eV": -2.2}, "N 2p": {"electrons_per_atom": 4.2, "centre_eV": -4.59, "lower_mark_eV": -5.5, "upper_mark_eV": -3.4}}, "states_at_the_fermi_level_per_eV_per_atom": 0.46, "mean_states_per_eV_per_atom_in_ranges_from_the_fermi_level": {"−1.5 to 0 eV": 0.25, "−0.3 to 0 eV": 0.52, "0 to 0.3 eV": 0.54, "0 to 1.5 eV": 0.93}, "shares_at_the_fermi_level_percent": {"Sc 3d": 88, "Sn 5p": 3, "Sb 5p": 2, "N 2p": 1, "the rest": 6}, "states_at_the_fermi_level_per_eV_per_atom_of_its_element": {"Sc 3d": 0.71, "Sn 5s": 0.006, "Sn 5p": 0.11, "Sb 5s": 0.006, "Sb 5p": 0.064, "N 2p": 0.031}}, "ground_state": {"method": "r²SCAN", "program": "our DFT code", "energy_above_hull_meV_per_atom": 33, "magnetic_order": "ferromagnetic"}, "notes_on_the_results": {"notes": ["Within 1.5 eV of the Fermi level the density of states, per eV and atom and averaged over about 0.1 eV, is highest (1.27) at +1.00 eV. Within 1.5 eV of the Fermi level it is lowest (0.043) at −0.80 eV.", "The remaining notes are on the crystal's structure and ground state.", "DFT often gives a metal weak moments that the real one lacks, so this one's may not be real."]}, "run_times": {"this_property": ["Our DFT code, r²SCAN single point with density of states (14 atoms, 6×6×6 k-mesh, 1,584-point k-mesh for the density of states, spin-polarised): 2.3 min on 16 vCPUs (Intel Xeon)."]}}